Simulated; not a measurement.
{"formula": "NiPd9Zn2", "space_group": "P4/mmm", "property": "Bader charges", "method": {"name": "r²SCAN, with Bader's analysis of the density", "program": "our DFT code", "known_error": "In our tests on over 100 crystals, our DFT code's and VASP's mean charges of an element differed by 0.01 e in the median, and by about 0.3 e at most, in perchlorates, where our DFT code's match a calculation with all the electrons."}, "notes": ["Sites are numbered by element in the order of the structure's list, and are given only where an element's atoms differ by 0.05 e or more.", "A Bader charge is not an oxidation state: in a salt it's usually smaller, and in an alloy it also counts how the atoms share the space.", "Our own script averages the atoms' charges, and gives any maximum of the density on a bond between two like atoms of a non-metal or metalloid to those atoms.", "Electrons between the atoms, as in an electride, count as an atom's unless the density has a maximum there.", "The remaining notes are on the crystal's structure and ground state.", "r²SCAN can give a metal moments that are too large, or that the real one lacks, and can choose the wrong order."], "values": {"mean_charges_e": {"Ni": 0.38, "Pd": -0.17, "Zn": 0.57}, "charges_of_unlike_sites_e": {"Pd1": -0.12, "Pd2": -0.2, "Pd3": -0.19, "Pd4": -0.16}, "mean_basin_volumes_Å3": {"Ni": 11.1, "Pd": 15.4, "Zn": 11.2}}, "structure": {"cell": {"a": 3.858, "c": 11.561}, "sites": [["Ni", "1a", 0, 0, 0], ["Pd", "1c", 0.5, 0.5, 0], ["Pd", "2e", 0, 0.5, 0.5], ["Pd", "2h", 0.5, 0.5, 0.3307], ["Pd", "4i", 0, 0.5, 0.1628], ["Zn", "2g", 0, 0, 0.3331]], "relaxed_in": "r²SCAN", "starting_structure": "a calculated one from the Alexandria database"}, "ground_state": {"method": "r²SCAN", "program": "our DFT code", "energy_above_hull_meV_per_atom": 44, "magnetic_order": "ferromagnetic"}, "run_times": {"this_property": ["Our DFT code, r²SCAN single point with Bader charges (12 atoms, 648 k-points, spin-polarised): 35 s on 16 vCPUs (AMD EPYC)."]}}